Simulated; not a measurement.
{"formula": "YCmZr2O7", "space_group": "Imma", "property": "band gap", "method": {"name": "HSE06, without phonons or spin–orbit coupling, but for the values that name the coupling", "program": "dft", "known_error": "We have no test on such magnets, and in our tests on four magnetic dioxides of actinides HSE06 missed the measured gap by 0.3 eV on average."}, "notes": ["That is with the moments along c, and is only an estimate, since a magnet's band edges may be other states in the two methods.", "Coordinates of k are in the reciprocal axes of the conventional cell.", "The remaining notes are on the crystal's structure and ground state.", "Nearly all the compounds of Cm from which the hull is built are copies of like elements' compounds, so a missing competing phase is likelier than usual.", "r²SCAN can choose the wrong magnetic order, or give one to a crystal that really has none."], "structure": {"cell": {"a": 7.486, "b": 7.481, "c": 10.592}, "sites": [["Y", "4c", 0.25, 0.25, 0.25], ["Cm", "4a", 0, 0, 0], ["Zr", "4b", 0, 0, 0.5], ["Zr", "4d", 0.25, 0.25, 0.75], ["O", "4e", 0, 0.25, 0.1327], ["O", "4e", 0, 0.25, 0.4132], ["O", "4e", 0, 0.25, 0.8374], ["O", "16j", 0.2114, 0.0362, 0.6262]], "relaxed_in": "r²SCAN", "starting_structure": "a guess, made by putting other elements into another crystal's structure, with its cell estimated from like compounds, by learned potentials and a fit to DFT's volumes"}, "values": {"band_gap_eV": 4.08, "gap_type": "indirect", "valence_top_at": "zone-boundary point k = (0.5, 0.5, 0)", "conduction_bottom_at": "Γ", "least_direct_gap_eV": 4.34, "least_direct_gap_at": "Γ", "band_gap_with_spin_orbit_eV": 3.75}, "ground_state": {"method": "r²SCAN", "program": "dft", "energy_above_hull_meV_per_atom": 29, "band_gap_eV": 2.78, "band_gap_with_spin_orbit_eV": 2.46, "magnetic_order": "antiferromagnetic"}, "notes_on_the_results": {"notes": ["The gap with spin–orbit coupling is HSE06's, less the 0.33 eV that the coupling takes from the gap in r²SCAN on this structure."]}, "run_times": {"this_property": ["HSE06 single point with band energies (22 atoms, 3×3×3 k-mesh, bands at 5 k-points, spin-polarised): 5.3 min on 16 vCPUs (Intel Xeon)."]}}